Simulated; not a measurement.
{"compound": "Ga(C9H19N2)2Cl", "formula": "C18H38ClGaN4", "g_per_mol": 415.7, "ligands_with_charges_guessed_from_their_bond_lengths": {"C9H19N2": "CCC(=NC(C)C)[N-]C(C)C, bound by 2 N in the start", "Cl": "[Cl-], bound by 1 Cl in the start"}, "crystal": "This packing is hypothetical. The start is the measured structure of Al(C9H19N2)2Cl (at 120 K, Brazeau et al., 2007, doi:10.1039/b706044k; COD 7005846), with its Al replaced by Ga. A real crystal of the compound, if there is one, may pack or join in another way, which would probably make it less volatile. As it's used here, it's in C2/c and is made of molecules, with 2 C18H38ClGaN4 in a primitive cell.", "method": "Plane-wave PAW DFT in VASP 6.6.1, at 520 eV, without spin–orbit coupling. rev-vdW-DF2 relaxed the crystal, with its cell and in its starting symmetry unless a mode at Γ proved clearly unstable, and the free molecule. r²SCAN-D4, r²SCAN+rVV10 and, in all but the dearest crystals, PBE0-D4 are single points on those structures. The compound is taken to stay this crystal and to evaporate whole: melting, other crystal forms, the loss of a ligand and decomposition weren't calculated, so a value doesn't show that it can be sublimed. Each molecule is in a cube that keeps it over 9 Å from its images, with a dipole correction. The crystal's k-mesh is 2×2×1 for its energies, in a primitive cell of 8.0×10.2×15.0 Å, and repeats over at least 10.5 Å for its relaxation. PBE0's exact exchange is cut off at 7 Å in both phases. No larger or smaller molecule was tried in the vapour. Its vibrations weren't calculated, so it has no vapour pressure, and the crystal's stability is untested.", "known_errors": ["In a check against measurements, rev-vdW-DF2 met our marks for enthalpies and temperatures, but missed our mark for changes between like compounds. They're mostly halides, carbonyls, cyclopentadienyls and β-diketonates, with no amide or alkoxide. Some vibrations, single points and gases' shapes were redone after its first scores.", "On 69 measured crystals the enthalpy's mean error was 13% in rev-vdW-DF2, 13% in r²SCAN-D4, 19% in r²SCAN+rVV10 and 11% in PBE0-D4, with biases of +8%, +3%, +17% and +3%. Part of that is the measurements', as two of one compound differ by 13% on average, in the 39 that have several. In rev-vdW-DF2 the change between 92 like pairs was off by 14 kJ/mol (81% of its mean size), with the right sign in 40 of the 53 changes of 10 kJ/mol or more.", "On 29, the kelvins at which a measured pressure is reached were off by 8%, 12%, 8% and 12%, in that order of methods, and the pressures by a mean 1.0, 1.6, 1.0 and 1.7 powers of ten. For the 16 metal-organics, hypothetical packings included, log10 of the calculated pressure over the measured one averaged +1.2, +1.9, +0.1 and +2.4, and 9 M(acac)3's entropies of sublimation were 12 to 20% too high, which r²SCAN+rVV10's high enthalpies offset.", "Hypothetical packings were off by 24% in 25 enthalpies and 15% in 6 temperatures, in rev-vdW-DF2. The worst temperature, ZrBr4's, was off by -44%.", "A second DFT program, our DFT code, repeated 44 early crystals' static energies on the same structures. It differed by a mean 1.5% in r²SCAN+rVV10, but was always lower in rev-vdW-DF2: by 4 to 7% for compounds with carbon, and by up to 18% for halides.", "In small crystals, 680 eV (six tested) or finer grids (five) moved the static energies by 0.6% at most. Another 3 Å on the least vacuum and the mesh's least repeat (eleven) moved them by up to 0.3%, or 2% in SbI3. A larger cell for the vibrations moved six crystals' entropies by up to 1.6%, and their lowest optical modes by up to 7%, but in 39 whose first cell had forces of over 0.04 eV/Å it moved the entropy by up to 6%, and in 17 of those a low mode by 10 to 58%. ", "For a random 30 early molecules of over 35 atoms, a longer search of the gas's shapes, from another seed, gained at most 0.6 kJ/mol (0.3% of the static energy). "], "spin": {"net_unpaired_electrons": "0", "about": "No other spin of the crystal's own molecule was calculated."}, "sublimation": [{"change": "Ga(C9H19N2)2Cl, crystal → Ga(C9H19N2)2Cl, gas", "static_energy_kJ_per_mol": {"rev-vdW-DF2": 134.0, "r²SCAN-D4": 119.9, "r²SCAN+rVV10": 139.0, "PBE0-D4": 113.8, "range": "25.2 kJ/mol, 20% of their mean size"}, "enthalpy_at_298_K_kJ_per_mol_guessed_as_2RT_less": {"rev-vdW-DF2": 129.0, "r²SCAN-D4": 115.0, "r²SCAN+rVV10": 134.0, "PBE0-D4": 108.9, "range": "25.1 kJ/mol, 21% of their mean size"}}], "parts_of_the_first_static_energy_kJ_per_mol": {"parting_the_rigid_molecules_in_rev-vdW-DF2": 138.9, "their_relaxing_in_the_gas_in_rev-vdW-DF2": -4.9, "the_D4_term_of_r²SCAN-D4": 81.1, "the_D4_term_of_PBE0-D4": 128.4}, "in_rev-vdW-DF2": {"mean_bonds_Å": {"relaxed_crystal": {"Ga–Cl": 2.252, "Ga–N": 2.043}, "gas": {"Ga–Cl": 2.226, "Ga–N": 2.053}}, "crystal": {"density_g_per_cm3": 1.262, "short_contacts_between_molecules_Å": {"C···H": 2.73, "Cl···H": 2.78, "H···H": 2.24, "Ga···C": 4.36}, "space_group": "C2/c", "hall_symbol": "-C 2yc", "cell_Å_and_degrees": [18.695, 8.04, 14.986, 90.0, 103.73, 90.0], "fractional_sites": "Ga 0.0000 0.5422 0.2500; Cl 0.0000 0.2620 0.2500; N 0.8896 0.5728 0.1815; N 0.9840 0.6772 0.1352; C 0.8386 0.9192 0.0671; C 0.8026 0.3488 0.1148; C 0.8056 0.4667 0.2703; C 0.5574 0.1948 0.0190; C 0.5814 0.3885 0.1565; C 0.8591 0.7459 0.0377; C 0.8159 0.5062 0.1742; C 0.5234 0.2900 0.0871; C 0.9105 0.6616 0.1173; H 0.8063 0.9894 0.0082; H 0.8882 0.9921 0.0978; H 0.8059 0.9096 0.1191; H 0.8095 0.3728 0.0450; H 0.7465 0.3003 0.1093; H 0.8427 0.2527 0.1463; H 0.8100 0.5791 0.3131; H 0.8480 0.3769 0.3046; H 0.7510 0.4110 0.2652; H 0.5956 0.0986 0.0552; H 0.5150 0.1328 0.9659; H 0.5881 0.2796 0.9841; H 0.6214 0.3033 0.1993; H 0.5558 0.4631 0.2021; H 0.6112 0.4740 0.1205; H 0.8093 0.6696 0.0138; H 0.8857 0.7559 0.9796; H 0.7744 0.6015 0.1431; H 0.9838 0.8811 0.0477"}, "gas": {"Ga(C9H19N2)2Cl": {"search": "The learned potential OrbMol-v2 relaxed 40 shaken starts, with any groups turned, and no other isomer tried. DFT relaxed the shape that it has in the crystal's start, and the potential's lowest. They ended within 0.3 kJ/mol.", "ligand_atoms_at_bonding_distance": "Ga has 1 Cl and 4 N", "dipole_D": 5.04, "structure_Å": "Ga 0.024 -0.380 -0.373; Cl 0.126 -1.965 -1.933; N 1.606 0.809 -1.067; N 1.485 -0.043 0.965; N -1.584 -1.158 0.724; N -1.538 0.866 -0.155; C 3.276 2.798 0.947; C -3.505 0.772 2.566; C 3.146 0.080 -2.857; C 1.234 1.657 -3.320; C 2.297 -1.592 2.688; C 0.498 0.124 3.203; C -2.956 -3.054 -0.069; C -1.125 -3.369 1.635; C -2.355 2.510 -1.784; C -0.708 3.165 0.034; C 3.514 1.357 0.466; C -3.617 0.256 1.122; C 2.279 1.217 -2.296; C 1.757 -0.189 2.389; C -2.202 -2.421 1.110; C -1.890 2.267 -0.344; C 2.212 0.688 0.109; C -2.254 -0.025 0.544; H 2.636 2.818 1.842; H 2.776 3.392 0.168; H 4.229 3.289 1.196; H -2.926 1.707 2.609; H -2.995 0.035 3.205; H -4.501 0.965 2.990; H 3.901 -0.246 -2.124; H 3.670 0.403 -3.771; H 2.513 -0.788 -3.096; H 0.530 0.832 -3.516; H 1.717 1.933 -4.270; H 0.666 2.526 -2.957; H 2.494 -1.720 3.764; H 1.569 -2.355 2.373; H 3.232 -1.773 2.136; H -0.318 -0.558 2.919; H 0.157 1.154 3.010; H 0.693 0.016 4.281; H -3.733 -2.376 -0.455; H -3.440 -3.995 0.237; H -2.254 -3.263 -0.890; H -0.638 -2.958 2.532; H -0.357 -3.531 0.861; H -1.562 -4.344 1.897; H -2.612 3.570 -1.944; H -3.240 1.897 -2.014; H -1.561 2.232 -2.493; H -0.423 3.010 1.086; H -0.964 4.227 -0.106; H 0.166 2.925 -0.590; H 4.170 1.365 -0.417; H 4.034 0.776 1.242; H -4.215 -0.667 1.103; H -4.147 0.989 0.494; H 2.934 2.088 -2.084; H 2.533 0.544 2.682; H -2.924 -2.240 1.934; H -2.729 2.519 0.333"}}}, "run_times": ["r²SCAN single point on a molecule, to choose its spin, in VASP (62 atoms): 70 s on 16 vCPUs (AMD EPYC).", "rev-vdW-DF2 relaxation of a crystal and its cell in VASP (124 atoms): 1,079 s on 16 vCPUs (AMD EPYC).", "single points on a crystal, up to r²SCAN+rVV10, in VASP (124 atoms): 719 s on 16 vCPUs (AMD EPYC).", "single points on a crystal, up to PBE0, in VASP (124 atoms): 5,523 s on 16 vCPUs (Intel Xeon).", "rev-vdW-DF2 single point on a molecule in its crystal's shape, in VASP (62 atoms): 202 s on 16 vCPUs (AMD EPYC).", "a search of a molecule's shapes, with the learned potential OrbMol-v2 (62 atoms): 222 s on 8 vCPUs (AMD EPYC).", "rev-vdW-DF2 relaxation of a molecule in VASP, 2 runs (62 atoms): 1,157 to 1,329 s each on 16 vCPUs (AMD EPYC, Intel Xeon).", "single points on a molecule, up to r²SCAN+rVV10, in VASP (62 atoms): 1,057 s on 16 vCPUs (AMD EPYC).", "single points on a molecule, up to PBE0, in VASP (62 atoms): 1,247 s on 16 vCPUs (AMD EPYC)."]}